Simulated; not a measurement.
{"formula": "Sr2ScMoO6", "space_group": "P2_1/c", "property": "effective masses", "method": {"name": "r²SCAN+U without spin–orbit coupling or phonons, as the bare bands' conductivity masses, averaged over each edge's carriers at 300 K", "program": "The DFT code and BoltzTraP2 26.3.1"}, "notes": ["A carrier's mass is the harmonic mean over directions.", "The distance to the next band is the least at one k-point, among the states within 0.1 eV of the edge.", "A density-of-states mass is that of one band with both spins which would hold as many carriers.", "The moments are held in their order, which a real crystal may have lost at 300 K. Another order, even of nearly the same energy, can halve or double a heavy mass.", "These masses can depend strongly on the U, and with the same U two codes differed by a quarter in one of our tests. Real carriers in such a crystal may hop as small polarons, which are left out.", "Coordinates of k are in the reciprocal axes of the conventional cell.", "The remaining notes are on the crystal's structure and ground state.", "The gap in r²SCAN+U may be too narrow, but a U on Mo or W can also open a gap in a crystal that is really a metal.", "r²SCAN+U can choose the wrong magnetic order, or give one to a crystal that really has none.", "A U can give moments to a compound with one d electron that really has none, as it does the metal SrVO₃, and VO₂, whose ions really pair."], "caution": "Some of these results are doubtful; see the notes after them.", "structure": {"cell": {"a": 5.652, "b": 5.655, "c": 9.889, "beta": 125.17}, "sites": [["Sr", "4e", 0.2508, 0.0213, 0.7517], ["Sc", "2a", 0, 0, 0], ["Mo", "2d", 0.5, 0, 0.5], ["O", "4e", 0.2085, 0.2055, 0.4759], ["O", "4e", 0.2591, 0.7212, 0.4725], ["O", "4e", 0.3063, 0.008, 0.255]], "relaxed_in": "r²SCAN+U (U = 2.7 eV on Mo)", "starting_structure": "a calculated one from the Alexandria database"}, "values": {"electron_mass_mₑ": 0.89, "electron_masses_by_direction_mₑ": {"along b": 0.58, "along a": 0.62, "normal to the ab plane": 28}, "electron_density_of_states_mass_mₑ": 1.2, "effective_density_of_conduction_states_at_300_K_per_cm3": 3.3e+19, "conduction_bottom_at": "Γ", "distance_to_the_next_conduction_band_of_its_spin_eV": 0.0, "distance_to_the_conduction_bottom_of_the_other_spin_eV": 0.53, "hole_mass_mₑ": 3.5, "hole_masses_by_direction_mₑ": {"normal to the ab plane": 1.8, "along b": 4.8, "along a": 14}, "hole_density_of_states_mass_mₑ": 4.5, "effective_density_of_valence_states_at_300_K_per_cm3": 2.4e+20, "valence_top_at": "zone-boundary point k = (0.5, 0, −1)", "distance_to_the_next_valence_band_of_its_spin_eV": 0.0, "distance_to_the_valence_top_of_the_other_spin_eV": 1.73}, "ground_state": {"method": "r²SCAN+U", "program": "dft", "energy_above_hull_meV_per_atom": 0, "magnetic_order": "ferromagnetic"}, "notes_on_the_results": {"on_the_method": {"known_error": "We have no test on magnets or on bands as narrow as its holes', whose masses depend strongly on the functional and the U, and whose real carriers often hop as small polarons."}}, "run_times": {"this_property": ["r²SCAN+U single point with band energies, 6 runs (20 atoms, 160 k-points, spin-polarised): from 20 s (bands at 12 k-points) to 48 s (bands at 320 k-points) on 16 vCPUs (AMD EPYC), summing to 3.8 min.", "BoltzTraP2, band interpolation and Boltzmann transport (20 atoms, 4 bands, 587 irreducible k-points): 28 s on 4 vCPUs (AMD EPYC).", "Together these used 63 vCPU-minutes."]}}